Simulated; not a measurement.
{"formula": "HfP2Se6", "space_group": "R3", "property": "second-order optical susceptibility", "method": {"name": "r²SCAN perturbation theory to third order, for the electrons at low frequency with the ions held, on the structure from r²SCAN+rVV10", "program": "The DFT code, with our own scripts for the figures over directions", "known_error": "In our tests on 17 crystals with gaps over 1.5 eV in r²SCAN, a main entry was typically 15% from the one measured with infrared light and at worst 3 times it, in NaNO₂, and small entries were far rougher."}, "notes": ["The response has local fields but no excitons, and keeps r²SCAN's own gap, which is about 2.0 eV on its k-mesh, though a mesh can miss the band edges.", "d is half of χ⁽²⁾, in Voigt's notation with x along a and z along c. Symmetry, and Kleinman's at low frequency, gives the entries that aren't listed, and all change sign in the inverted crystal.", "A powder's d is Kurtz and Perry's root mean square over orientations, which ignores phase matching. The largest d is a size, without its sign.", "The values leave out spin–orbit coupling.", "The remaining notes are on the crystal's structure and ground state.", "The gap in r²SCAN+rVV10 is typically 20 to 30% too narrow, by our tests."], "values": {"powder_d_pm_per_V": 6.07, "largest_d_with_pump_and_harmonic_polarised_alike_pm_per_V": 8.68, "light_polarised_for_that_d": "at θ = 86° from z and φ = −32° from x", "d_pm_per_V": {"d22": -8.56, "d33": 2.98, "d11": 0.84, "d31": -0.67}, "refractive_indices_for_light_polarised": {"across c": 2.863, "along c": 2.29}, "miller_ratio_pm_per_V": 0.025}, "structure": {"cell": {"a": 6.446, "c": 20.14}, "sites": [["Hf", "3a", 0, 0, 0], ["P", "3a", 0, 0, 0.2774], ["P", "3a", 0, 0, 0.3871], ["Se", "9b", 0.0059, 0.3609, 0.7517], ["Se", "9b", 0.0091, 0.6427, 0.5801]], "relaxed_in": "r²SCAN+rVV10", "starting_structure": "a calculated one from the Open Quantum Materials Database"}, "ground_state": {"method": "r²SCAN+rVV10", "program": "dft", "energy_above_hull_meV_per_atom": 0, "magnetic_order": "none"}, "notes_on_the_results": {"notes": ["Miller's ratio is the powder's d over the cube of the mean linear susceptibility. The run bounds its own numerical error at 0.11 pm/V in an entry of d."]}, "run_times": {"this_property": ["r²SCAN DFPT Raman tensors and χ⁽²⁾ with their ground state (9 atoms, 4×4×4 k-mesh, further k-points of its own for the field's response): 3.0 min on 16 vCPUs (Intel Xeon)."]}}